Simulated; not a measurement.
{"formula": "Ba3Ni2NpO9", "space_group": "P-3m1", "property": "relaxed structure and formation energy", "method": {"name": "r²SCAN+U (U = 2.4 eV on Ni)", "program": "dft", "known_error": "On oxides and halides with a U in our tests, it missed measured formation enthalpies by 0.03 eV per atom and volumes by 1% on average."}, "notes": ["A learned potential took the relaxation's first steps, and DFT finished it. No distortion of lower symmetry was looked for, except any that an order of spins or orbitals brings, so the crystal may be unstable against one.", "The values with spin–orbit coupling rest on a further run, with no atom moved and the spins started along c. All the others leave it out. With Pa to Cm we haven't tested the coupling's effect on the formation energy against measurement, and it can differ much between functionals and between programs.", "The hull is built from a list of measured and predicted phases of these elements, in the same method. Most of those were relaxed by a learned potential and then loosely by DFT, which in a few left the potential's cell as it was.", "The energies of the metals with a U, and of O₂, F₂ and Cl₂, each have a shift that is fitted to measured formation enthalpies.", "The states at the Fermi level are averaged over about 0.1 eV.", "A label such as Ba1 counts that element's sites, in the structure's order.", "The formation energy is relative to bcc Ba, Ni's fitted energy, α-Np and O₂'s fitted energy.", "Our list of phases has no other structure of this formula, so none was compared.", "A partly filled 5f shell has several states in r²SCAN, and a calculation can end in one that is up to 0.1 eV per atom above the lowest, with another gap and another ranking of the magnetic orders.", "The moments on neptunium are the spins alone, without the orbital moment, which opposes the spin and is usually as large or larger. The real moments on neptunium, and their order, may be quite different, or they may vanish.", "Neptunium has no stable isotope, so this crystal is radioactive.", "r²SCAN+U can choose the wrong magnetic order, or give one to a crystal that really has none."], "caution": "Some of these results are doubtful; see the notes after them.", "values": {"formation_energy_eV_per_atom": -2.522, "energy_above_hull_meV_per_atom": 74, "band_gap_eV": 0.0, "states_at_fermi_level_per_eV_per_atom": 0.27, "unenhanced_sommerfeld_coefficient_mJ_per_K2_per_mol_of_atoms": 0.64, "density_g_per_cm3": 7.45, "volume_Å3_per_atom": 13.52, "magnetic_order": "ferromagnetic", "kind_of_order_is_decided_in_this_method": true, "net_moment_μB_per_formula_unit": 3.0, "formation_energy_with_spin_orbit_eV_per_atom": -2.543, "band_gap_with_spin_orbit_eV": 0.0, "states_at_fermi_level_with_spin_orbit_per_eV_per_atom": null, "dimensions_of_bonding": 3, "is_polar": false, "nearest_neighbours_Å": {"Ni–O": 2.01, "Np–O": 2.05, "Ba–O": 2.74}, "neighbours": {"Ba1": "12 O (6 at 2.87 and 6 at 2.89 Å) [BaO₁₂ cuboctahedron]", "Ba2": "12 O (3 at 2.74, 6 at 2.87 and 3 at 3.06 Å) [BaO₁₂ cuboctahedron]", "Ni": "6 O (3 at 2.01 and 3 at 2.04 Å) [NiO₆ octahedron]", "Np": "6 O at 2.05 Å [NpO₆ octahedron]", "O1": "2 Ni at 2.01 Å (180° apart) and 4 Ba (2 at 2.74 and 2 at 2.87 Å)", "O2": "1 Ni at 2.04 Å, 1 Np at 2.05 Å and 4 Ba (2 at 2.87, 1 at 2.89 and 1 at 3.06 Å)"}, "shortest_distances_of_other_pairs_Å": {"Ba–Ni": 3.33, "Ba–Np": 3.56, "Ba–Ba": 3.96}, "lowest_mixture_of_other_formulas": [{"formula": "Ba2NiNpO6", "space_group": "Fm-3m", "share_of_atoms": 0.667, "formation_energy_eV_per_atom": -2.957, "structure_is_by_analogy": true}, {"formula": "BaNiO3", "space_group": "P6_3/mmc", "share_of_atoms": 0.333, "formation_energy_eV_per_atom": -1.875, "structure_is_from": "the Materials Project"}], "energy_above_that_mixture_meV_per_atom": 74}, "structure": {"cell": {"a": 5.731, "c": 7.129}, "sites": [["Ba", "1a", 0, 0, 0], ["Ba", "2d", "1/3", "2/3", 0.306], ["Ni", "2d", "1/3", "2/3", 0.839], ["Np", "1b", 0, 0, 0.5], ["O", "3e", 0.5, 0, 0], ["O", "6i", 0.168, 0.832, 0.6685]], "relaxed_in": "r²SCAN+U (U = 2.4 eV on Ni)", "before_relaxation": {"source": "a calculated one from the Alexandria database", "space_group": "P-3m1", "cell": {"a": 5.82, "c": 7.325}, "sites": [["Ba", "1a", 0, 0, 0], ["Ba", "2d", "1/3", "2/3", 0.3002], ["Ni", "2d", "1/3", "2/3", 0.8421], ["Np", "1b", 0, 0, 0.5], ["O", "3e", 0.5, 0, 0], ["O", "6i", 0.1638, 0.8362, 0.6623]]}}, "notes_on_the_results": {"notes": ["Through its 12 O, Ba1 shares faces with 6 Ba, 6 Ni and 2 Np, and corners with 12 Ba. Through its 12 O, Ba2 shares faces with 6 Ba, 5 Ni and 3 Np, and corners with 12 Ba. Through its 6 O, Ni shares faces with 8 Ba, and corners with 3 Ni (Ni–O–Ni 180°) and 3 Np. Through its 6 O, Np shares faces with 8 Ba, and corners with 6 Ni.", "Occupations of the d shells' natural orbitals, out of 1 for each spin, with U = 2.4 eV on Ni: Ni, majority 1.00 × 3, 0.89 × 2 and minority 1.00 × 3, 0.20 × 2.", "The electrons with a U may settle in several states, and this is the lowest that a search found in this cell.", "Its Fermi level lies about 1.2 eV below a gap of about 1.0 eV, with 2 holes between them for every 15 atoms. r²SCAN puts the filled 5f levels of neptunium too high and the empty ones too low, which can close a gap, and then makes its magnetic order unreliable.", "The crystal comes out as a metal with its U, which suits insulators: a U favours moments, and an order of charges or orbitals that would open a gap can be missed.", "No value is given for the states at the Fermi level with spin–orbit coupling, since the states vary too steeply with energy there for an average to describe them."]}, "run_times": {"relaxation_and_ground_state": ["The learned potential PET-OMat, first guess at the structure, which DFT may not use (15 atoms): 8 s on 4 vCPUs (Intel Xeon).", "r²SCAN+U single point, 19 runs (15 atoms): from 12 s (36 k-points, spin-polarised, light settings) to 1.9 min (72 k-points, spin-polarised, light settings) on 4 vCPUs, summing to 11 min.", "r²SCAN+U single point, 27 runs (spin-polarised): from 12 s (15 atoms, 100 k-points, light settings) to 6.6 min (60 atoms, 48 k-points, light settings) on 16 vCPUs, summing to 32 min.", "r²SCAN+U search for the lowest filling of the orbitals, 2 runs (15 atoms, 18 k-points, spin-polarised, light settings): 15 to 77 s each on 4 vCPUs (Intel Xeon).", "r²SCAN+U relaxation, 4 runs (spin-polarised): from 1.7 min (15 atoms, 243 k-points, 4 steps) to 4.8 min (15 atoms, 243 k-points, 9 steps) on 16 vCPUs (Intel Xeon), summing to 12 min.", "r²SCAN+U single point with band energies, 2 runs (15 atoms, 486 k-points, spin-polarised): 39 s (bands at 20 k-points) and 43 s (bands at 131 k-points) on 16 vCPUs (Intel Xeon).", "r²SCAN+U single point with density of states (15 atoms, 100 k-points, 800-point k-mesh for the density of states, spin-polarised): 24 s on 16 vCPUs (Intel Xeon).", "r²SCAN+U+SOC single point with density of states (15 atoms, 100 k-points, 800-point k-mesh for the density of states): 2.8 min on 16 vCPUs (Intel Xeon).", "Together these used 14 vCPU-hours."]}}